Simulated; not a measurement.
{"formula": "KTl", "space_group": "P6_3/mmc", "property": "relaxed structure and formation energy", "method": {"name": "r²SCAN", "program": "our DFT code", "known_error": "On alloys and other crystals with few anions or none in our tests, it missed measured formation enthalpies by 0.05 eV per atom and volumes by 1.5% on average. Its competing phases and elements may have used any of our builds. Put on one zero, their energies agreed within 0.13 meV per atom in nine of ten, but about one magnetic run in fifty ended in another state."}, "notes": ["A learned potential took the relaxation's first steps, and DFT finished it. No distortion of lower symmetry was looked for, except any that an order of spins or orbitals brings, so the crystal may be unstable against one.", "The values with spin–orbit coupling rest on a further run, with no atom moved. All the others leave it out. In our tests on six compounds, our DFT code and VASP differed by 0.01 eV per atom on average in the coupling's effect on the formation energy.", "The hull is built from a list of measured and predicted phases of these elements, in the same method. Most of those were relaxed by a learned potential and then loosely by DFT, which in a few left the potential's cell as it was.", "Without spin–orbit coupling, which lowers free atoms of Tl, Pb, Bi and Po, the cohesive energy is too high.", "A label such as Tl1 counts that element's sites, in the structure's order.", "The formation energy is relative to bcc K and hcp Tl.", "A real form can lie above another if it is made at high pressure or temperature. DFT can also misrank two forms, as r²SCAN puts rutile above anatase, and hcp Co above bcc."], "caution": "Some of these results are doubtful; see the notes after them.", "values": {"formation_energy_eV_per_atom": -0.149, "energy_above_hull_meV_per_atom": 35, "cohesive_energy_eV_per_atom": 1.62, "band_gap_eV": 0.0, "states_at_fermi_level_per_eV_per_atom": 0.15, "unenhanced_sommerfeld_coefficient_mJ_per_K2_per_mol_of_atoms": 0.36, "density_g_per_cm3": 5.17, "volume_Å3_per_atom": 39.13, "magnetic_order": "none", "formation_energy_with_spin_orbit_eV_per_atom": -0.202, "band_gap_with_spin_orbit_eV": 0.0, "states_at_fermi_level_with_spin_orbit_per_eV_per_atom": 0.07, "dimensions_of_bonding": 3, "is_polar": false, "nearest_neighbours_Å": {"Tl–Tl": 3.1, "K–Tl": 3.68}, "neighbours": {"K": "7 Tl (6 at 3.68 and 1 at 4.27 Å) and 4 K (3 at 3.85 and 1 at 3.98 Å)", "Tl1": "3 Tl at 3.10 Å and 6 K at 3.68 Å", "Tl2": "3 Tl at 3.10 Å and 8 K (6 at 3.68 and 2 at 4.27 Å)"}, "lowest_mixture_of_other_formulas": [{"formula": "K8Tl11", "space_group": "R-3c", "share_of_atoms": 0.528, "formation_energy_eV_per_atom": -0.195, "structure_is_from": "the Materials Project"}, {"formula": "K10Tl7", "space_group": "P2_1/c", "share_of_atoms": 0.472, "formation_energy_eV_per_atom": -0.154, "structure_is_from": "the Materials Project"}], "energy_above_that_mixture_meV_per_atom": 27}, "measured": ["Measured on KTl (Cmce): formation enthalpy -13.5 kcal/mol (298 K)."], "structure": {"cell": {"a": 5.372, "c": 12.526}, "sites": [["K", "4f", "1/3", "2/3", 0.5913], ["Tl", "2b", 0, 0, 0.25], ["Tl", "2c", "1/3", "2/3", 0.25]], "relaxed_in": "r²SCAN", "before_relaxation": {"source": "a calculated one from the Materials Project", "space_group": "P6_3/mmc", "cell": {"a": 5.361, "c": 12.609}, "sites": [["K", "4f", "1/3", "2/3", 0.5935], ["Tl", "2b", 0, 0, 0.25], ["Tl", "2c", "1/3", "2/3", 0.25]]}}, "notes_on_the_results": {"notes": ["The states at the Fermi level are averaged over about 0.1 eV. Its bands overlap so little that this average may be what gives it most of them, so they and the Sommerfeld coefficient are only rough.", "The crystal lies 35 meV per atom above another structure of this formula, one from the Materials Project in space group Cmce. That structure has a formation energy of −0.184 eV per atom and 39.9 Å³ per atom, and is listed with 24 atoms in its primitive cell. On its own mesh of k-points, that structure's gap is 0.3 eV in r²SCAN (a full calculation, which looks between those k-points, may find it up to 1 eV narrower, or closed). The Materials Project or the COD lists a sample in that space group.", "The relaxed crystal is itself among the listed phases, one from the Materials Project, and the Materials Project or the COD lists a sample in its space group.", "No moments survive from a start with parallel spins.", "It has no gap, as the valence and conduction bands overlap, by at least 0.06 eV.", "With spin–orbit coupling it has no gap, as the valence and conduction bands overlap by at least 0.05 eV. Without it there is none, as they overlap by at least 0.06 eV. The two overlaps come from different k-points, so a change in them needn't all be the coupling's.", "Its bands, in r²SCAN, touch or overlap only slightly, and that functional can close a real gap."]}, "run_times": {"relaxation_and_ground_state": ["Our DFT code, r²SCAN single point, 3 runs (8 atoms): from 6 s (147 k-points, light settings) to 17 s (50 k-points, spin-polarised) on 4 vCPUs (AMD EPYC), summing to 32 s.", "Our DFT code, r²SCAN relaxation (8 atoms, 147 k-points, 6 steps): 17 s on 4 vCPUs (AMD EPYC).", "Our DFT code, r²SCAN relaxation (8 atoms, 324 k-points, 5 steps): 9 s on 16 vCPUs (AMD EPYC).", "Our DFT code, r²SCAN single point with band energies, 2 runs (8 atoms, 256 k-points): 9 s (bands at 76 k-points) and 15 s (bands at 222 k-points) on 16 vCPUs (AMD EPYC).", "Our DFT code, r²SCAN single point with band energies, 2 runs (8 atoms, 256 k-points): 10 s (bands at 6 k-points) and 15 s (bands at 39 k-points) on 4 vCPUs (AMD EPYC).", "Our DFT code, r²SCAN single point with density of states (8 atoms, 108 k-points, 864-point k-mesh for the density of states): 16 s on 4 vCPUs (AMD EPYC).", "Our DFT code, r²SCAN+SOC single point with density of states (8 atoms, 108 k-points, 864-point k-mesh for the density of states): 55 s on 16 vCPUs (AMD EPYC).", "Our DFT code, r²SCAN+SOC single point with band energies (8 atoms, 108 k-points, bands at 10 k-points): 6 s on 16 vCPUs (AMD EPYC).", "Together these used 31 vCPU-minutes."]}}